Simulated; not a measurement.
{"material": "Hf₃Rh₅ on ZnO(000-1)", "family": "contacts to zinc oxide and gallium oxide", "design": {"semiconductor": "ZnO", "face": "(000-1)", "contact": "Hf3Rh5"}, "name": "Hf₃Rh₅ on ZnO(000-1)", "semiconductor": "ZnO", "semiconductor_face": "(000-1)", "contact": "Hf3Rh5", "contact_structure": "relaxed from COD 1523697", "contact_space_group": "Pbam", "spin": "none, so any magnetic order is left out", "terminating_element": null, "segregated_element": null, "method": "Periodic cells of alternating semiconductor and contact, each with two interfaces and its own orientation of the contact, which takes the strain. The learned potential PET-MAD chose each cell's endings and arrangement. Our DFT code then relaxed all but the semiconductor's middle in r²SCAN (PAW, 480 eV). A barrier joins r²SCAN's Fermi level to the bulk's HSE06 band edges through the electrostatic potential in that middle, with spin–orbit coupling in the valence edge. It is the named face's, and the interface energy is the mean of that face's and the opposite one's. The interface energy is against the bulk semiconductor and the strained contact, whose strain energy is the learned potential's, at the chemical potentials given, which are in the middle of any range that is left free, and against the pure element for any added atoms. That with no reservoir has each cell at the potentials that favour it least, of those that the two crystals allow. A relaxation has settled once its forces are under 0.12 eV/Å and the next step promises under 0.03 eV, or once they are under 0.35 eV/Å and two steps have gained under 0.03 eV.", "check_against_measurements": {"summary": "This method failed its comparison with measurements on such contacts. Against published electron barriers of 28 contacts on ZnO and β-Ga₂O₃, it was 0.57 eV off (root mean square), and 0.28 eV too low on average. The difference between two contacts was 0.75 eV off, which is worse than the 0.25 eV of predicting none, as it makes barriers vary with the metal far more than measured ones do. Compounds and interface energies are unchecked. That comparison came before the search was made to favour stoichiometric faces, and a rerun of most of its cases was still worse than predicting none. The calculated gaps of ZnO and β-Ga₂O₃ are only 2.50 and 4.19 eV, against a measured 3.35 (as quoted in Allen's thesis, University of Canterbury, 2008) and 4.88 (as quoted by Mock et al., Physical Review B 96, 245205, 2017), so hole barriers are probably too low. So these values are this method's, and aren't known to be a real contact's.", "properties": {}}, "notes": ["on this polar face the barrier is rough, as the potential's slope in the semiconductor's middle is followed in a straight line to the face", "every interface is clean and at 0 K; the search lets the outer 3 to 4 Å of each crystal mix, which for a reactive metal can take up most or all of the contact, as that may be only 11 Å thick", "the search is short and can miss the lowest arrangement, and the barriers have no image lowering or band bending", "the k-mesh is shifted to leave out the zone's centre, so states at a band's very edge aren't sampled; a negative barrier means that the Fermi level lies in the band, and its size is rough", "VASP supplied the band edges' small steps from the k-mesh to the true extrema, and the spin–orbit shift", "in choosing the cells, any more or less O than a stoichiometric face has was priced at whichever end of the semiconductor's range of chemical potentials favours it least", "the search could add or remove outer atoms, so the element that meets the contact needn't be the one that usually ends this face"], "caution": "Some of these results are doubtful; see the notes after them.", "electron_barrier_eV": -0.1, "hole_barrier_eV": 2.6, "hse06_band_gap_eV": 2.5, "interface_energy_J_per_m2": -1.4, "interface_energy_with_no_reservoir_J_per_m2": 0.96, "values_are": "means over the cells", "cells_without_a_result": 0, "barrier_standard_error_eV": 0.27, "barrier_standard_error_is": "from the 0.27 eV by which such a contact's cells usually scatter", "chemical_potentials_against_the_elements_eV": {"Zn": -1.64, "O": -1.64, "Hf": -1.26, "Rh": -0.76}, "cells": [{"contact_face": "(010)", "contact_strains_percent": [1.2, 0.6], "area_angstrom2": 72.7, "formula": "Hf33O80Rh44Zn72", "electron_barrier_eV": -0.1, "hole_barrier_eV": 2.6, "interface_energy_J_per_m2": -1.4, "rough_electron_barrier_at_the_opposite_face_eV": -0.05, "k_mesh": [6, 2, 1], "largest_force_eV_per_angstrom": 0.066, "relaxation_settled": true, "thickest_mixed_layer_angstrom": 1.7, "contact_atoms": 77, "contact_atoms_over_3.6_angstrom_from_the_semiconductors": 48, "structure_from_the_learned_potential": {"lattice_angstrom": [[4.858, 2.805, 0.0], [-6.478, 11.219, 0.0], [-1.051, 1.51, 42.676]], "species": ["Hf", "Hf", "Hf", "Rh", "Rh", "Rh", "Rh", "Rh", "Rh", "Hf", "Hf", "Hf", "Rh", "Rh", "Hf", "Hf", "O", "Hf", "O", "O", "O", "O", "O", "O", "O", "Hf", "Zn", "O", "Zn", "Zn", "Zn", "O", "Zn", "O", "O", "Zn", "O", "Zn", "O", "O", "O", "Zn", "Zn", "Zn", "O", "Zn", "Zn", "Zn", "O", "O", "O", "O", "O", "O", "O", "Zn", "Zn", "Zn", "Zn", "Zn", "Zn", "Zn", "Zn", "Zn", "Zn", "Zn", "O", "O", "O", "O", "O", "O", "O", "O", "Zn", "Zn", "Zn", "Zn", "Zn", "Zn", "Zn", "Zn", "O", "O", "O", "O", "O", "O", "O", "O", "Zn", "Zn", "Zn", "Zn", "Zn", "Zn", "Zn", "Zn", "O", "O", "O", "O", "O", "O", "O", "O", "Zn", "Zn", "Zn", "Zn", "Zn", "Zn", "Zn", "Zn", "O", "O", "O", "O", "O", "O", "O", "O", "Zn", "Zn", "Zn", "Zn", "Zn", "Zn", "Zn", "Zn", "O", "O", "O", "O", "O", "O", "O", "O", "Zn", "Zn", "Zn", "Zn", "Zn", "Zn", "Zn", "Zn", "O", "O", "O", "O", "O", "O", "O", "O", "Zn", "Zn", "Zn", "Zn", "Zn", "O", "O", "O", "O", "O", "O", "O", "O", "Hf", "Hf", "Hf", "Zn", "Zn", "Hf", "Hf", "Zn", "Rh", "Rh", "Rh", "Rh", "Rh", "Rh", "Hf", "Hf", "Hf", "Rh", "Rh", "Rh", "Hf", "Hf", "Hf", "Rh", "Rh", "Rh", "Rh", "Rh", "Rh", "Hf", "Hf", "Hf", "Rh", "Rh", "Rh", "Rh", "Rh", "Rh", "Hf", "Hf", "Hf", "Rh", "Rh", "Rh", "Hf", "Hf", "Hf", "Rh", "Rh", "Rh", "Rh", "Rh", "Rh", "Hf", "Hf", "Hf", "Rh", "Rh", "Rh", "Rh", "Rh", "Rh"], "cartesian_positions_angstrom": [[3.904, 2.373, -16.851], [-0.205, 9.925, -16.812], [1.95, 6.045, -16.719], [1.392, 0.926, -16.502], [-2.525, 8.287, -16.279], [-0.524, 4.707, -16.181], [-0.937, 12.151, -15.445], [-3.156, 5.706, -15.504], [3.732, 4.536, -15.371], [-3.342, 10.604, -15.379], [1.315, 3.037, -14.904], [-0.448, 7.139, -14.725], [-1.141, 9.739, -14.292], [1.426, 5.322, -14.139], [0.483, 0.288, -13.79], [-1.722, 4.57, -13.55], [-3.984, 11.061, -13.393], [-3.409, 7.439, -13.561], [1.136, 2.135, -13.039], [-1.535, 8.04, -13.023], [-0.244, 5.764, -12.865], [2.908, 5.689, -12.616], [-0.238, 10.823, -12.496], [-2.179, 13.343, -12.38], [-3.064, 5.755, -12.501], [-2.251, 11.33, -12.445], [1.546, 2.711, -11.135], [-2.959, 9.653, -11.011], [-1.312, 8.412, -11.018], [0.063, 5.643, -10.885], [3.202, 5.54, -10.73], [-4.919, 12.134, -10.118], [-3.097, 5.607, -10.568], [0.013, 3.726, -10.294], [-1.534, 12.018, -10.124], [-1.708, 13.99, -10.55], [3.084, 3.649, -10.184], [-4.558, 8.472, -10.602], [-1.499, 6.668, -10.127], [1.618, 6.542, -10.08], [0.124, 9.405, -10.064], [-3.31, 11.091, -9.769], [-0.015, 3.785, -8.288], [3.143, 3.774, -8.193], [-6.549, 11.245, -7.545], [-1.56, 6.556, -8.153], [1.628, 6.541, -8.108], [0.042, 9.311, -8.104], [-4.862, 8.383, -7.466], [-3.28, 11.246, -7.705], [-1.58, 2.813, -7.571], [-3.18, 5.624, -7.525], [1.565, 2.881, -7.501], [-1.555, 8.404, -7.462], [0.017, 5.597, -7.531], [-1.525, 12.206, -8.047], [1.451, 1.087, -8.089], [-3.201, 9.299, -7.577], [-0.027, 11.191, -5.424], [-3.26, 11.281, -5.476], [1.657, 8.385, -5.531], [-1.55, 8.364, -5.436], [3.241, 5.619, -5.566], [0.016, 5.585, -5.54], [-0.036, 0.044, -5.522], [1.593, 2.854, -5.509], [-1.631, 12.18, -4.954], [1.602, 0.954, -4.957], [0.04, 9.338, -4.913], [-3.221, 9.375, -5.023], [1.62, 6.532, -4.935], [-1.601, 6.519, -4.914], [3.223, 3.756, -4.928], [-0.024, 3.738, -4.913], [-1.619, 12.154, -2.929], [1.619, 0.935, -2.929], [0.0, 9.35, -2.929], [-3.239, 9.35, -2.929], [1.619, 6.545, -2.929], [-1.619, 6.545, -2.929], [3.239, 3.74, -2.929], [0.0, 3.74, -2.929], [0.0, 11.219, -2.296], [-3.239, 11.219, -2.296], [1.619, 8.415, -2.296], [-1.619, 8.415, -2.296], [3.239, 5.61, -2.296], [0.0, 5.61, -2.296], [0.0, 0.0, -2.296], [1.619, 2.805, -2.296], [0.0, 11.219, -0.316], [-3.239, 11.219, -0.316], [1.619, 8.415, -0.316], [-1.619, 8.415, -0.316], [3.239, 5.61, -0.316], [0.0, 5.61, -0.316], [0.0, 0.0, -0.316], [1.619, 2.805, -0.316], [-1.619, 12.154, 0.316], [1.619, 0.935, 0.316], [0.0, 9.35, 0.316], [-3.239, 9.35, 0.316], [1.619, 6.545, 0.316], [-1.619, 6.545, 0.316], [3.239, 3.74, 0.316], [0.0, 3.74, 0.316], [-1.619, 12.154, 2.296], [1.619, 0.935, 2.296], [0.0, 9.35, 2.296], [-3.239, 9.35, 2.296], [1.619, 6.545, 2.296], [-1.619, 6.545, 2.296], [3.239, 3.74, 2.296], [0.0, 3.74, 2.296], [0.0, 11.219, 2.929], [-3.239, 11.219, 2.929], [1.619, 8.415, 2.929], [-1.619, 8.415, 2.929], [3.239, 5.61, 2.929], [0.0, 5.61, 2.929], [0.0, 0.0, 2.929], [1.619, 2.805, 2.929], [0.013, 11.257, 4.894], [-3.283, 11.199, 4.888], [1.663, 8.445, 4.9], [-1.57, 8.382, 4.901], [3.239, 5.626, 4.875], [0.003, 5.638, 4.898], [-0.047, -0.06, 4.87], [1.586, 2.748, 4.882], [-1.662, 12.105, 5.568], [1.555, 0.873, 5.569], [0.027, 9.386, 5.517], [-3.188, 9.345, 5.568], [1.634, 6.569, 5.537], [-1.597, 6.544, 5.663], [3.21, 3.731, 5.451], [0.009, 3.755, 5.509], [0.075, 9.548, 7.451], [3.175, 3.764, 7.37], [-1.717, 12.036, 7.517], [-5.188, 12.014, 7.5], [1.716, 6.629, 7.48], [0.082, 3.775, 7.448], [-2.995, 9.291, 7.501], [-1.572, 6.519, 7.676], [1.621, 2.709, 8.077], [-4.782, 8.634, 8.087], [-1.399, 8.421, 8.255], [-1.502, 2.797, 8.057], [1.557, 8.439, 8.235], [0.159, 5.607, 8.252], [-3.512, 11.265, 8.439], [4.569, 2.637, 8.264], [2.903, 1.897, 9.351], [0.191, 8.173, 9.698], [-4.453, 9.83, 9.665], [3.475, 5.405, 9.996], [1.099, 5.07, 9.892], [0.207, 10.022, 10.542], [-0.793, 7.15, 11.153], [-2.83, 9.576, 10.894], [-1.16, 12.337, 10.921], [-0.152, 3.931, 10.889], [2.398, 2.358, 11.163], [-0.217, 1.372, 11.154], [-2.861, 5.49, 11.314], [-2.876, 7.585, 11.478], [-1.217, 10.497, 11.812], [-2.231, 13.655, 11.995], [2.238, 5.38, 12.166], [0.54, 7.824, 12.649], [0.804, 2.462, 12.544], [-1.03, 5.198, 12.131], [-3.857, 10.02, 13.185], [0.905, 10.29, 13.856], [-1.516, 8.831, 14.012], [-3.512, 12.543, 14.106], [-5.853, 11.306, 14.152], [-1.542, 3.662, 14.093], [0.764, 5.185, 14.101], [3.071, 3.932, 15.03], [-1.287, 11.351, 15.051], [0.901, 7.695, 15.264], [-1.67, 6.192, 15.452], [0.552, 2.501, 15.469], [-3.88, 9.864, 15.654], [-1.916, 8.511, 16.673], [-4.018, 12.298, 16.711], [0.239, 4.819, 16.703], [0.496, 9.933, 16.704], [-1.623, 13.7, 16.736], [2.687, 6.208, 16.751], [0.062, 7.196, 17.856], [-2.079, 10.898, 17.821], [2.222, 3.465, 17.79], [-2.505, 5.727, 18.268], [-4.658, 9.428, 18.266], [-0.339, 1.958, 18.23], [-2.381, 8.257, 19.31], [-4.608, 11.967, 19.267], [-0.29, 4.504, 19.276], [0.04, 9.661, 19.482], [-2.182, 13.353, 19.481], [2.138, 5.905, 19.487], [-0.086, 7.137, 20.541], [-2.207, 10.811, 20.513], [2.083, 3.377, 20.472], [-2.359, 5.805, 20.944], [-4.494, 9.513, 20.94], [-0.21, 2.05, 20.899], [0.559, 9.956, 22.1], [-1.586, 13.698, 22.041], [2.709, 6.242, 22.06], [-1.883, 8.55, 22.166], [-4.012, 12.31, 22.01], [0.296, 4.838, 22.037], [0.768, 7.577, 23.237], [-1.39, 11.342, 23.206], [2.917, 3.849, 23.158], [-1.504, 6.24, 23.729], [-3.678, 10.046, 23.684], [0.612, 2.524, 23.549], [-3.673, 7.516, 24.615], [-5.929, 11.198, 24.639], [-1.678, 3.711, 24.653], [-1.24, 8.861, 25.012], [-3.529, 12.621, 24.782], [0.71, 5.065, 24.86]]}, "structure_relaxed_in_r2scan": {"lattice_angstrom": [[4.858, 2.805, 0.0], [-6.478, 11.219, 0.0], [-1.254, 1.243, 42.72]], "species": ["Hf", "Hf", "Hf", "Rh", "Rh", "Rh", "Rh", "Rh", "Rh", "Hf", "Hf", "Hf", "Rh", "Rh", "Hf", "Hf", "O", "Hf", "O", "O", "O", "O", "O", "O", "O", "Hf", "Zn", "O", "Zn", "Zn", "Zn", "O", "Zn", "O", "O", "Zn", "O", "Zn", "O", "O", "O", "Zn", "Zn", "Zn", "O", "Zn", "Zn", "Zn", "O", "O", "O", "O", "O", "O", "O", "Zn", "Zn", "Zn", "Zn", "Zn", "Zn", "Zn", "Zn", "Zn", "Zn", "Zn", "O", "O", "O", "O", "O", "O", "O", "O", "Zn", "Zn", "Zn", "Zn", "Zn", "Zn", "Zn", "Zn", "O", "O", "O", "O", "O", "O", "O", "O", "Zn", "Zn", "Zn", "Zn", "Zn", "Zn", "Zn", "Zn", "O", "O", "O", "O", "O", "O", "O", "O", "Zn", "Zn", "Zn", "Zn", "Zn", "Zn", "Zn", "Zn", "O", "O", "O", "O", "O", "O", "O", "O", "Zn", "Zn", "Zn", "Zn", "Zn", "Zn", "Zn", "Zn", "O", "O", "O", "O", "O", "O", "O", "O", "Zn", "Zn", "Zn", "Zn", "Zn", "Zn", "Zn", "Zn", "O", "O", "O", "O", "O", "O", "O", "O", "Zn", "Zn", "Zn", "Zn", "Zn", "O", "O", "O", "O", "O", "O", "O", "O", "Hf", "Hf", "Hf", "Zn", "Zn", "Hf", "Hf", "Zn", "Rh", "Rh", "Rh", "Rh", "Rh", "Rh", "Hf", "Hf", "Hf", "Rh", "Rh", "Rh", "Hf", "Hf", "Hf", "Rh", "Rh", "Rh", "Rh", "Rh", "Rh", "Hf", "Hf", "Hf", "Rh", "Rh", "Rh", "Rh", "Rh", "Rh", "Hf", "Hf", "Hf", "Rh", "Rh", "Rh", "Hf", "Hf", "Hf", "Rh", "Rh", "Rh", "Rh", "Rh", "Rh", "Hf", "Hf", "Hf", "Rh", "Rh", "Rh", "Rh", "Rh", "Rh"], "cartesian_positions_angstrom": [[4.18, 2.643, -16.872], [-0.037, 10.193, -16.895], [2.163, 6.327, -16.792], [1.578, 1.256, -16.491], [-2.486, 8.671, -16.422], [-0.293, 4.816, -16.266], [-0.615, 12.377, -15.445], [-3.028, 5.958, -15.546], [3.882, 4.843, -15.386], [-3.075, 10.987, -15.398], [1.58, 3.36, -14.839], [-0.476, 7.331, -15.215], [-0.806, 9.881, -14.372], [1.416, 5.69, -14.112], [0.729, 0.524, -13.775], [-1.539, 4.881, -13.505], [-3.716, 11.434, -13.471], [-3.125, 8.02, -13.403], [1.274, 2.396, -13.039], [-1.037, 7.984, -13.3], [0.049, 5.379, -12.529], [2.861, 6.022, -12.62], [0.004, 10.941, -12.319], [-1.872, 13.534, -12.405], [-2.861, 6.16, -12.574], [-1.934, 11.482, -12.497], [1.52, 2.652, -11.065], [-2.576, 9.553, -11.844], [-1.175, 8.285, -11.161], [0.117, 5.521, -10.628], [3.184, 5.534, -10.792], [-4.934, 12.002, -10.193], [-3.091, 5.609, -10.696], [-0.001, 3.583, -10.149], [-1.883, 11.817, -10.245], [-1.787, 13.901, -10.488], [3.038, 3.65, -10.182], [-4.657, 8.352, -10.3], [-1.48, 6.619, -10.115], [1.663, 6.574, -10.033], [0.095, 9.237, -10.029], [-3.539, 10.539, -10.248], [-0.06, 3.658, -8.185], [3.091, 3.686, -8.188], [-6.589, 11.114, -7.626], [-1.662, 6.523, -8.158], [1.586, 6.506, -8.084], [-0.095, 9.198, -8.069], [-5.018, 8.283, -7.448], [-3.37, 11.123, -7.509], [-1.661, 2.718, -7.506], [-3.265, 5.571, -7.476], [1.535, 2.718, -7.5], [-1.773, 8.371, -7.486], [-0.053, 5.538, -7.528], [-1.743, 12.007, -8.141], [1.525, 0.891, -8.184], [-3.42, 9.207, -8.19], [-0.066, 11.175, -5.489], [-3.304, 11.178, -5.533], [1.599, 8.383, -5.507], [-1.68, 8.383, -5.515], [3.215, 5.565, -5.531], [-0.031, 5.57, -5.548], [-0.055, -0.045, -5.604], [1.577, 2.762, -5.526], [-1.689, 12.13, -4.911], [1.547, 0.886, -4.916], [-0.042, 9.297, -4.896], [-3.3, 9.314, -4.895], [1.592, 6.502, -4.909], [-1.639, 6.513, -4.899], [3.206, 3.691, -4.916], [-0.034, 3.708, -4.903], [-1.619, 12.154, -2.929], [1.619, 0.935, -2.929], [0.0, 9.35, -2.929], [-3.239, 9.35, -2.929], [1.619, 6.545, -2.929], [-1.619, 6.545, -2.929], [3.239, 3.74, -2.929], [0.0, 3.74, -2.929], [0.0, 11.219, -2.296], [-3.239, 11.219, -2.296], [1.619, 8.415, -2.296], [-1.619, 8.415, -2.296], [3.239, 5.61, -2.296], [0.0, 5.61, -2.296], [0.0, 0.0, -2.296], [1.619, 2.805, -2.296], [0.0, 11.219, -0.316], [-3.239, 11.219, -0.316], [1.619, 8.415, -0.316], [-1.619, 8.415, -0.316], [3.239, 5.61, -0.316], [0.0, 5.61, -0.316], [0.0, 0.0, -0.316], [1.619, 2.805, -0.316], [-1.619, 12.154, 0.316], [1.619, 0.935, 0.316], [0.0, 9.35, 0.316], [-3.239, 9.35, 0.316], [1.619, 6.545, 0.316], [-1.619, 6.545, 0.316], [3.239, 3.74, 0.316], [0.0, 3.74, 0.316], [-1.619, 12.154, 2.296], [1.619, 0.935, 2.296], [0.0, 9.35, 2.296], [-3.239, 9.35, 2.296], [1.619, 6.545, 2.296], [-1.619, 6.545, 2.296], [3.239, 3.74, 2.296], [0.0, 3.74, 2.296], [0.0, 11.219, 2.929], [-3.239, 11.219, 2.929], [1.619, 8.415, 2.929], [-1.619, 8.415, 2.929], [3.239, 5.61, 2.929], [0.0, 5.61, 2.929], [0.0, 0.0, 2.929], [1.619, 2.805, 2.929], [-0.004, 11.248, 4.914], [-3.288, 11.202, 4.896], [1.657, 8.461, 4.918], [-1.571, 8.386, 4.928], [3.235, 5.629, 4.887], [-0.004, 5.641, 4.914], [-0.052, -0.065, 4.882], [1.582, 2.742, 4.896], [-1.674, 12.107, 5.568], [1.548, 0.869, 5.559], [0.026, 9.384, 5.533], [-3.205, 9.347, 5.53], [1.63, 6.574, 5.519], [-1.598, 6.541, 5.659], [3.203, 3.732, 5.433], [0.008, 3.753, 5.492], [0.034, 9.523, 7.508], [3.14, 3.758, 7.367], [-1.751, 12.035, 7.544], [-5.2, 11.979, 7.509], [1.693, 6.627, 7.474], [0.065, 3.761, 7.451], [-3.044, 9.315, 7.48], [-1.562, 6.557, 7.72], [1.602, 2.68, 8.043], [-4.812, 8.635, 8.057], [-1.469, 8.452, 8.168], [-1.531, 2.793, 8.016], [1.565, 8.437, 8.229], [0.147, 5.587, 8.207], [-3.524, 11.255, 8.421], [4.53, 2.646, 8.226], [2.854, 1.889, 9.37], [0.493, 8.201, 9.875], [-4.417, 9.702, 9.713], [3.525, 5.419, 9.988], [1.132, 5.113, 9.873], [0.3, 10.128, 10.546], [-0.706, 7.165, 11.134], [-2.753, 9.568, 10.859], [-1.193, 12.363, 10.877], [-0.126, 3.974, 10.816], [2.392, 2.396, 11.161], [-0.175, 1.391, 11.11], [-2.815, 5.537, 11.304], [-2.801, 7.628, 11.575], [-1.199, 10.527, 11.787], [-2.23, 13.691, 11.966], [2.295, 5.327, 12.166], [0.546, 7.803, 12.698], [0.815, 2.459, 12.579], [-0.976, 5.191, 12.108], [-3.824, 10.041, 13.232], [0.903, 10.284, 13.855], [-1.498, 8.835, 13.992], [-3.517, 12.554, 14.117], [-5.876, 11.308, 14.125], [-1.489, 3.655, 14.037], [0.821, 5.239, 14.098], [3.065, 3.926, 15.02], [-1.289, 11.33, 15.034], [0.928, 7.74, 15.286], [-1.63, 6.242, 15.329], [0.536, 2.479, 15.486], [-3.897, 9.867, 15.685], [-1.904, 8.51, 16.667], [-4.001, 12.322, 16.726], [0.205, 4.818, 16.662], [0.524, 9.946, 16.73], [-1.618, 13.706, 16.718], [2.662, 6.2, 16.715], [0.069, 7.187, 17.869], [-2.047, 10.911, 17.825], [2.206, 3.492, 17.82], [-2.492, 5.716, 18.251], [-4.641, 9.457, 18.266], [-0.341, 1.968, 18.225], [-2.388, 8.24, 19.265], [-4.593, 11.997, 19.261], [-0.252, 4.521, 19.263], [0.028, 9.649, 19.491], [-2.167, 13.386, 19.472], [2.184, 5.925, 19.476], [-0.053, 7.115, 20.531], [-2.21, 10.84, 20.494], [2.089, 3.401, 20.489], [-2.344, 5.797, 20.91], [-4.496, 9.538, 20.91], [-0.196, 2.074, 20.892], [0.559, 9.954, 22.064], [-1.608, 13.709, 22.032], [2.699, 6.234, 22.068], [-1.879, 8.55, 22.084], [-4.028, 12.311, 22.015], [0.28, 4.832, 22.073], [0.731, 7.577, 23.242], [-1.427, 11.326, 23.174], [2.896, 3.836, 23.186], [-1.536, 6.241, 23.685], [-3.705, 10.009, 23.618], [0.604, 2.527, 23.579], [-3.716, 7.478, 24.603], [-5.944, 11.196, 24.619], [-1.7, 3.717, 24.649], [-1.301, 8.854, 24.898], [-3.556, 12.599, 24.771], [0.722, 5.058, 24.901]]}}], "notes_on_the_results": {"notes": ["in cell 1 one or more of the contact's atoms have at least four O neighbours, as in their oxide, which the mixed layer's thickness can miss; the barrier is that of this reacted interface", "in cell 1 the two interfaces together hold much more O than the semiconductor's formula gives, as the search could add and remove atoms; a real contact with less O to draw on could have another barrier", "at electron barriers under 0.37 eV the Fermi level is inside r²SCAN's own conduction band, whose electrons may hold the barrier up", "in its cell the two crystals have mixed, so the interface isn't abrupt: the barrier there is that of the mixed layer found, and not of the contact's own crystal and face, and the interface energy includes the heat of that reaction, as far as this thin cell and short search let it go", "the search could add or remove atoms at the chemical potentials given, as if from a reservoir, and the interface energy includes what that gained; had the two crystals been their only source, with pure elements left over, the same cells would give 0.96 J/m², or less if those elements reacted in turn"]}, "run_times": ["structure search with the learned potential PET-MAD (229 atoms): 1,278 s on 16 vCPUs (AMD EPYC).", "r²SCAN relaxation in our DFT code (229 atoms): 1,395 s on 16 vCPUs (Intel Xeon).", "r²SCAN single point in our DFT code (229 atoms): 925 s on 60 vCPUs (AMD EPYC)."]}